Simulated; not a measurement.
{"formula": "Ca2GeSiN4", "space_group": "I-4", "property": "point defect", "of": {"defect": "C on N's site"}, "method": {"name": "HSE06 supercell at one k-point, with the atoms held where r²SCAN left them after a search in PBEsol, and corrected for its size", "program": "VASP 6.6.1, with our DFT code for the band gap and the permittivities, and pydefect 0.10.1 for the correction"}, "notes": ["Charges from +3 to −1 were calculated, in a supercell of 64 atoms whose images lie 10.3 Å apart. There, at one mean-value k-point, away from Γ, VASP relaxed 16 defect structures with PBEsol, and then, with r²SCAN, the best at each charge that the defect held. A relaxation stops, often at its first step in the second functional, once it is predicted to gain under 4 meV more in the first or 8 meV in the second, and that gain is counted. One that runs out of steps may have up to 50 meV left. The size correction (after Kumagai and Oba) uses a static permittivity of 11 to 21 by axis.", "VASP then ran HSE06 on six of the defect's structures and on the perfect cell, with the atoms held. Those are the states that were stable in r²SCAN or might become so, and the hybrid hasn't tested any other charge. The valence-band top is the perfect cell's highest level, moved by r²SCAN's step from its k-point to the true top, and the gap of 5.0 eV is HSE06's by our DFT code.", "Only the nearest neighbours are listed, so longer bonds may be left out.", "The remaining notes are on the crystal's structure and ground state.", "The gap in r²SCAN is typically 20 to 30% too narrow, by our tests."], "caution": "Some of these results are doubtful; see the notes after them.", "structure": {"cell": {"a": 5.327, "c": 7.068}, "sites": [["Ca", "2a", 0, 0, 0], ["Ca", "2c", 0, 0.5, 0.25], ["Ge", "2b", 0, 0, 0.5], ["Si", "2d", 0, 0.5, 0.75], ["N", "8g", 0.1591, 0.2599, 0.6295]], "relaxed_in": "r²SCAN", "starting_structure": "a calculated one from the Open Quantum Materials Database"}, "values": {"host_band_gap_eV": 5.01, "stable_charges": null, "transition_levels": [{"charges": "+3/+2", "above_valence_band_eV": 0.98, "below_conduction_band_eV": 4.03}, {"charges": "+2/0", "above_valence_band_eV": null, "below_conduction_band_eV": null}, {"charges": "0/-1", "above_valence_band_eV": 1.81, "below_conduction_band_eV": 3.2}]}, "ground_state": {"method": "r²SCAN", "program": "our DFT code", "energy_above_hull_meV_per_atom": 16, "magnetic_order": "none"}, "notes_on_the_results": {"notes": ["The study in r²SCAN has these doubts. The closed shell at a charge of +1 came out unstable beside a stable open one, from whose structure it wasn't started. So a lower form or spin of it may have been missed, and its energy and levels aren't settled. The hybrid ran only on its structures, so a level beside a charge of +1 isn't settled here either.", "As the Fermi level rises through the gap, the defect's charge seems to go from +3 to +2, then 0, then −1. (+3/+2) lies 0.98 eV above the valence-band top and 4.03 eV below the conduction-band bottom. (+2/0) isn't settled, and came out 1.07 eV above the valence-band top and 3.94 eV below the conduction-band bottom. It takes more than one electron at once (negative U), and there the charge +1 lies 0.36 eV higher. (0/−1) lies 1.81 eV above the valence-band top and 3.20 eV below the conduction-band bottom.", "Counting from the valence-band top, the study from r²SCAN's energies, in the same gap, has (+3/+2) at 0.87 eV; (+2/0) at 0.99 eV; (0/−1) at 1.90 eV. Not all of that study's levels are settled.", "At a charge of −1, it has 1 Si at 1.81 Å, 1 Ge at 1.89 Å and 2 Ca at 2.43 Å, where N had 1 Si at 1.76 Å, 1 Ge at 1.86 Å and 2 Ca at 2.40 to 2.44 Å. At a charge of 0, with one unpaired electron and 61% of the atoms' spin on one C, it has 1 Si at 1.85 Å, 1 Ge at 1.92 Å and 3 Ca at 2.51 to 2.74 Å, where N had 1 Si at 1.76 Å, 1 Ge at 1.86 Å and 2 Ca at 2.40 to 2.44 Å, and lies 0.3 Å off the site. At a charge of +2, with one unpaired electron and 73% of the atoms' spin on one C and one N, it has 1 N at 1.47 Å, 1 Si at 1.82 Å and 1 Ge at 1.94 Å, where N had 1 Si at 1.76 Å, 1 Ge at 1.86 Å and 2 Ca at 2.40 to 2.44 Å (of which 2 Ca are now 2.69 to 2.97 Å away), and lies 0.7 Å off the site, and one N atom has moved 0.7 Å towards the defect's site. At a charge of +3, it has 1 N at 1.34 Å, 1 Si at 1.83 Å and 1 Ge at 1.97 Å, where N had 1 Si at 1.76 Å, 1 Ge at 1.86 Å and 2 Ca at 2.40 to 2.44 Å (of which 2 Ca are now 2.83 to 3.03 Å away), and lies 0.6 Å off the site, and one N atom has moved 0.9 Å towards the defect's site.", "HSE06 often makes so wide a gap too narrow, by a few tenths of an eV or, in the widest, by over 2 eV, so levels may lie further from one edge or both than is given, and one just inside the true gap may be missed.", "The remaining notes are on the crystal's structure and ground state.", "The crystal lies 16 meV per atom above another structure of this formula, one from our own calculations in space group Pc."], "on_the_method": {"known_error": "Only two deep acceptors' levels were checked, which were 0.06 and 0.13 eV deeper than measured."}}, "run_times": {"this_property": ["Our DFT code, r²SCAN single point (8 atoms, 108 k-points): 5 s on 4 vCPUs (AMD EPYC).", "Our DFT code, HSE06 single point with band energies (8 atoms, 4×4×4 k-mesh, bands at 2 k-points): 15 s on 16 vCPUs (AMD EPYC).", "Our DFT code, r²SCAN single point with band energies (8 atoms, 6×6×6 k-mesh, bands at 4 k-points): 7 s on 4 vCPUs (AMD EPYC).", "Our DFT code, r²SCAN DFPT Γ-point phonons, permittivity and Born charges with their ground state (8 atoms, 108 k-points, further k-points of its own for the field's response): 13 s on 16 vCPUs (AMD EPYC).", "pydefect, finite-size charge corrections, 32 runs: 2 to 3 s each on 4 vCPUs, summing to 71 s.", "Its runs, timed or not, include those on the perfect crystal, and the semilocal search for the defect's structures."]}}